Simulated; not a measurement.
{"formula": "PtSn4", "space_group": "P4/nbm", "property": "Bader charges", "method": {"name": "r²SCAN, with Bader's analysis of the density", "program": "our DFT code", "known_error": "In our tests on over 100 crystals, our DFT code's and VASP's mean charges of an element differed by 0.01 e in the median, and by about 0.3 e at most, in perchlorates, where our DFT code's match a calculation with all the electrons."}, "notes": ["A Bader charge is not an oxidation state: in a salt it's usually smaller, and in an alloy it also counts how the atoms share the space.", "Our own script averages the atoms' charges, and gives any maximum of the density on a bond between two like atoms of a non-metal or metalloid to those atoms.", "Electrons between the atoms, as in an electride, count as an atom's unless the density has a maximum there.", "The values leave out spin–orbit coupling.", "The remaining notes are on the crystal's structure and ground state.", "r²SCAN puts grey tin, the reference for Sn, about 0.1 eV per atom too far below white tin, the metal (against the real difference in Mehl et al., arXiv:2010.07168). So a metal's formation energy can be about 0.1 eV too high for each Sn atom, as our fit to measured intermetallics also finds, with a wide scatter. That changes its energy above the hull only where elemental Sn is a competing phase."], "structure": {"origin_choice": 2, "cell": {"a": 6.486, "c": 5.704}, "sites": [["Pt", "2a", 0.25, 0.25, 0], ["Sn", "8m", 0.0788, 0.9212, 0.2558]], "relaxed_in": "r²SCAN", "starting_structure": "a calculated one from the Alexandria database"}, "values": {"mean_charges_e": {"Pt": -1.28, "Sn": 0.32}, "mean_basin_volumes_Å3": {"Pt": 24.2, "Sn": 23.9}}, "ground_state": {"method": "r²SCAN", "program": "our DFT code", "energy_above_hull_meV_per_atom": 71, "magnetic_order": "none"}, "notes_on_the_results": {"notes": ["The remaining notes are on the crystal's structure and ground state.", "Another structure of this formula, a measured one (COD 1522862) in space group Ccce, lies 28 meV per atom below the crystal."]}, "run_times": {"this_property": ["Our DFT code, r²SCAN single point with Bader charges (10 atoms, 360 k-points): 30 s on 4 vCPUs (AMD EPYC)."]}}